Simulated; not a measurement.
{"formula": "IrGaGe", "space_group": "F-43m", "property": "orbital make-up of the electronic states", "method": {"name": "r²SCAN, with Löwdin's projections of the states", "program": "our DFT code", "known_error": "In our tests on 61 crystals, our DFT code and VASP agreed within 0.05 eV on a centre and 1 point on a share nine times in ten, but another choice of orbitals often changes a share by 10 to 60% of itself, and typically moves a centre by 0.1 eV, or by 0.3 for an early metal's d and 0.7 for a metal's p."}, "notes": ["Our DFT code projects the states on free atoms' orbitals, made orthogonal by Löwdin's method, and our own script averages over energy, so counts and shares are approximate.", "A shell's centre is the mean energy of the middle 80% of its filled states, over all its element's atoms, and its marks are the means around their 10% and 90% points. Its count includes its share of the bonds, so a formally empty shell has one too.", "Energies are from the Fermi level, and states are counted down to −12 eV, or −17 for Ga 4s, Ga 4p, Ge 4s and Ge 4p. A shell may have gaps between its marks, so its centre is a mean and needn't be a level. Weight in a distant band can pull a mark far out, and the centre too.", "Densities of states are of both spins, and are converged to about 5%, except beside narrow peaks and in dips. Those at the Fermi level are averaged over about 0.1 eV, so beside a steep edge they take in its tail.", "The rest of the states lies in shells that aren't named, such as most elements' outer s, or in no orbital, as between the atoms. Most metals' empty p shells aren't projected on, so their neighbours' counts and shares take in part of that weight.", "These states are calculated without spin–orbit coupling, which would split Ir 5d."], "values": {"filled_shells": {"Ir 5d": {"electrons_per_atom": 8.1, "centre_eV": -3.03, "lower_mark_eV": -5.6, "upper_mark_eV": -1.2}, "Ga 4s": {"electrons_per_atom": 1.2, "centre_eV": -6.84, "lower_mark_eV": -10.1, "upper_mark_eV": -2.1}, "Ga 4p": {"electrons_per_atom": 1.9, "centre_eV": -4.43, "lower_mark_eV": -10.1, "upper_mark_eV": -0.7}, "Ge 4s": {"electrons_per_atom": 1.4, "centre_eV": -9.05, "lower_mark_eV": -11.2, "upper_mark_eV": -3.2}, "Ge 4p": {"electrons_per_atom": 2.5, "centre_eV": -4.22, "lower_mark_eV": -7.7, "upper_mark_eV": -0.8}}, "states_at_the_fermi_level_per_eV_per_atom": 0.55, "mean_states_per_eV_per_atom_in_ranges_from_the_fermi_level": {"−1.5 to 0 eV": 0.48, "−0.3 to 0 eV": 0.61, "0 to 0.3 eV": 0.5, "0 to 1.5 eV": 0.35}, "shares_at_the_fermi_level_percent": {"Ir 5d": 38, "Ge 4p": 25, "Ga 4p": 20, "Ge 4s": 7, "Ga 4s": 5, "the rest": 5}, "states_at_the_fermi_level_per_eV_per_atom_of_its_element": {"Ir 5d": 0.63, "Ga 4s": 0.081, "Ga 4p": 0.33, "Ge 4s": 0.11, "Ge 4p": 0.41}}, "structure": {"cell": {"a": 5.898}, "sites": [["Ir", "4a", 0, 0, 0], ["Ga", "4c", 0.25, 0.25, 0.25], ["Ge", "4d", 0.75, 0.75, 0.75]], "relaxed_in": "r²SCAN", "starting_structure": "a calculated one from the Alexandria database"}, "ground_state": {"method": "r²SCAN", "program": "our DFT code", "energy_above_hull_meV_per_atom": 115, "magnetic_order": "none"}, "notes_on_the_results": {"notes": ["Within 1.5 eV of the Fermi level the density of states, per eV and atom and averaged over about 0.1 eV, is highest (0.62) at −0.20 eV. Within 1.5 eV of the Fermi level it is lowest (0.16) at the upper end of that range."]}, "run_times": {"this_property": ["Our DFT code, r²SCAN single point with density of states (3 atoms, 10×10×10 k-mesh, 19×19×19 k-mesh for the density of states): 19 s on 4 vCPUs (Intel Xeon)."]}}